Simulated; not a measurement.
{"formula": "C3H3O2N4I", "space_group": "P-1", "property": "spin–orbit splittings at the band edges", "method": {"name": "r²SCAN with spin–orbit coupling", "program": "dft", "known_error": "In our tests on 11 semiconductors with no atom heavier than tellurium, r²SCAN's split-off energies were typically 5% under the measured ones (in Carrier and Wei, arXiv:cond-mat/0403409), while its gaps are usually too narrow, and its spin splittings have had only one test against measurement (Sakano et al., arXiv:1205.3005)."}, "notes": ["The bands, and so the gap, were made self-consistent with spin–orbit coupling, with no atom moved.", "The crystal has an inversion, which with time reversal keeps every level twofold, so no band's spins are split.", "Coordinates of k are in the reciprocal axes of the conventional cell.", "The remaining notes are on the crystal's structure and ground state.", "In a crystal of molecules, the gap in r²SCAN+rVV10 was typically 35 to 45% narrower than by G₀W₀ in our tests."], "values": {"r²SCAN_gap_without_the_coupling_eV": 2.19, "r²SCAN_gap_with_the_coupling_eV": 2.11, "valence_top_at": "zone-boundary point k = (0.5, 0.5, 0.5)", "conduction_bottom_at": "zone-boundary point k = (0, 0.5, 0.5)", "valence_spin_splitting_meV": 0, "valence_spin_splitting_coefficient_α_eV_Å": 0, "conduction_spin_splitting_meV": 0, "conduction_spin_splitting_coefficient_α_eV_Å": 0}, "structure": {"cell": {"a": 6.818, "b": 7.135, "c": 7.844, "alpha": 70.89, "beta": 64.19, "gamma": 84.54}, "sites": [["C", "2i", 0.1853, 0.2748, 0.4248], ["C", "2i", 0.2441, 0.1472, 0.7389], ["C", "2i", 0.2685, 0.9533, 0.8417], ["H", "2i", 0.0144, 0.3106, 0.4867], ["H", "2i", 0.2173, 0.2106, 0.3079], ["H", "2i", 0.2914, 0.407, 0.3666], ["O", "2i", 0.2609, 0.9959, 0.1186], ["O", "2i", 0.3163, 0.702, 0.0846], ["N", "2i", 0.2278, 0.126, 0.5808], ["N", "2i", 0.2409, 0.9343, 0.5856], ["N", "2i", 0.2663, 0.8303, 0.7439], ["N", "2i", 0.2846, 0.8785, 0.0265], ["I", "2i", 0.2411, 0.4184, 0.78]], "relaxed_in": "r²SCAN+rVV10", "starting_structure": "a measured one from the Crystallography Open Database"}, "ground_state": {"method": "r²SCAN+rVV10", "program": "dft", "energy_above_hull_meV_per_atom": 571, "magnetic_order": "none"}, "notes_on_the_results": {"notes": ["Without the coupling, the valence edge at the zone-boundary point k = (0.5, 0.5, 0.5) has three levels within 662 meV. With it, the second pair of levels there lies 556 meV lower than the first, and the third 834 meV lower. The closest fit to one threefold level has a split-off energy of 353 meV. That doesn't count as a value, since levels so far apart may be unrelated, and fit by chance.", "Without the coupling, the conduction edge isn't a threefold level that lies clear of the other bands, so it gets no split-off energy."]}, "run_times": {"this_property": ["r²SCAN single point, 2 runs (26 atoms): 6 s (36 k-points) and 18 s (144 k-points) on 16 vCPUs (Intel Xeon).", "r²SCAN single point with band energies, 3 runs (26 atoms, 36 k-points): from 8 s (bands at 124 k-points) to 10 s (bands at 51 k-points) on 16 vCPUs (Intel Xeon), summing to 26 s.", "r²SCAN+SOC single point with band energies (26 atoms, 36 k-points, with a search for the band edges over many further k-points): 24 s on 16 vCPUs (Intel Xeon).", "Together these used 20 vCPU-minutes."]}}